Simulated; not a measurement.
{"film": "RuAl", "face": "RuAl(110)", "precursor": "Ru(EtCp)2", "co_reactants": ["Al(CH3)3", "H2"], "abbreviations": {"EtCpH": "1-ethylcyclopentadiene, C7H10", "EtCp": "ethylcyclopentadienyl, C7H9"}, "about": "A calculated cycle of thermal atomic layer deposition (ALD), in growth on one face of the film itself, so it says nothing of nucleation on another material. Its values are calculated, and use a measurement only where they say so. The precursor and the process may never have been tried, and volatility wasn't calculated. * marks an adsorbed species, (g) a gas and (s) a solid. Formulas show which atoms are joined, and no multiple bonds.", "caveat": "In rev-vdW-DF2's tests of this slab with Cl, CO and an adatom, a finer k-mesh than the energies' moved an energy of adsorption by up to 0.007 eV (0.4%), a wider cell (where the site was the same) by 0.01 eV (0.6%), and more held layers by 0.05 eV (2.7%), where the percentages are of those energies' mean size. The clean slab has no moment in rev-vdW-DF2, but r²SCAN+rVV10 has a magnetic state that is 1 meV an atom lower, which isn't used.", "series": ["Thermal ALD on RuAl(110) with Al(CH3)3 and then H2, in which the metal's precursor changes", "Thermal ALD on RuAl(110) from Ru(EtCp)2, in which the co-reactant changes", "Thermal ALD from Ru(EtCp)2 and Al(CH3)3 and then H2, in which the film or its face changes"], "conditions": "Ru(EtCp)2 at 10 Pa for 2 s, then Al(CH3)3 at 100 Pa for 10 s, then H2 at 100 Pa for 10 s, each followed by 5 s in vacuum. Single Al(CH3)3 units are in equilibrium with larger molecules, which are taken to land as such units with no barrier.", "method": {"slab": "The slab was cut from the crystal at rev-vdW-DF2's lattice (a = 2.993 Å), and is 6.3 Å thick, with its lowest 50% of atoms held and Al and Ru outermost. In rev-vdW-DF2 its surface energy is 42% above that of the lowest face that was tried, (100), at chemical potentials midway between those of the film's equilibria with its two neighbouring solids.", "dft": "Plane-wave PAW DFT in our DFT code. Each adsorbed fragment and each step was calculated alone on a slab about 11 to 14 Å wide. Learned potentials proposed poses and paths, and rev-vdW-DF2 gave the structures and the adsorbates' harmonic vibrations. r²SCAN+rVV10, optB88-vdW and RPBE are single points on those. optB88-vdW is close kin to rev-vdW-DF2, so their agreement shows little. RPBE has no dispersion, and can leave a molecule unbound on those structures, which acts as a false barrier to its landing, so its kinetics means little for bulky precursors.", "network": "The steps were listed by rule: the loss of each ligand, the scissions of small fragments, chosen transfers of H and of ligands, and the ways to volatile products. A step outside that list may be faster. A metal complex or silane that any of our cycles doses is taken only in the pose in which it lands, even where a step makes it on the face. Some have a form that is lower by 0.2 to about 2 eV, so such a step can be far too slow. A larger ligand breaks down only by the one or two routes that a rough search with the learned potential PET-MAD found easiest, and takes H in one order. That choice matters: for one Ru precursor, adding other cycles' carbon fragments cut the growth 7 to 600 times, and the precursor's own deposition thousands of times. The co-reactant by itself runs on all this cycle's steps, which depend on the precursor's ligands, so its own deposit, and whether growth counts as self-limited, can differ greatly between cycles on one face.", "rates": "Harmonic transition-state theory, on the adsorbates' own modes less a saddle's lowest, with those under 50 cm⁻¹ raised to that, and ideal gases with their full entropy. There's no tunnelling, and equivalent paths count once. Diffusion and a molecule's landing in its adsorbed state are assumed to have no barrier. An atom joins or leaves a solid, with no barrier, as a bare adatom. On a flat face a lone one usually lies well above the solid, so the last ligand may leave more easily at a real step or island. A metal atom can also do so with one of the face's O, as at a kink, and in a further run with one halogen. Either can give etching, which may or may not be real. Where DFT's layers of a compound film's own elements, or of Al or Zn, gather into islands, atoms also pass straight between those and the solids, which can speed etching as well as growth, though a step's values are a lone adatom's. Other atoms first have to leave theirs.", "simulation": "Our own mean-field rate equations, with 15 sites a nm² and nothing fitted to measurements, ran from the clean face for up to 100 cycles. Residues can go on building up for thousands, so even a growth that isn't marked as still changing may later fall, or stop. By-products never return, one with a metal, Si or B but no C or H leaves no faster than its vapour pressure in that functional allows (where it isn't also a reactant, and the calculated solids and 100 Pa of O2 can make it up; RPBE's is often many powers of ten above the others', and can give false etching), and the face keeps its structure. In a cycle, residues stay on top and block the face, and a solid that their chemical potentials favour is only noted. The precursor was also run by itself, on the steps that all its cycles on this face share, and once more with its metal's carbides, nitrides, oxides and phosphides free to grow and one atomic layer of the film within reach. Any carbon of its own can also become graphite, with no barrier, in a third such run, and in no other. In those three its own O, and its N except on a nitride, are crowded as its other fragments are. No other solid has a surface of its own, so the model can miss the growth of an oxide that ends a real window. The cycles ended sooner only where they repeated exactly, or were very slow to integrate. Any others are marked as still changing if their deposit varied by over 5% plus 0.005 atoms a nm² in the last 30, unless they swing. A swing's mean can depend on the time steps. The metal and each calculated compound of the film's two elements can grow, with no barrier to nucleation or to mixing, though a bare metal atom reaches a compound only through its pure solid, and one atomic layer of the earlier film can react in each cycle, or in the whole of a reactant's run by itself. Many windows rest on that depth. Bare foreign adatoms that are under 1e-20 a site name no solid, unless the face also holds islands of them, or bare carbon chains.", "crowding": "A fragment's binding weakens as in DFT's layers of it, or of one with the same two or more atoms other than H, and steeply beyond the densest, which a small cell can make too sharp for a large ligand. Any other, and NH3, is raised by the layer's spreading pressure times its van der Waals footprint, and if it's volatile by at most its binding. Any attraction in DFT's layers is left out, unless single atoms gather into islands. A gas with a calculated vapour pressure counts as volatile above 1e-4 Pa, a sharp switch that can itself start or stop the growth. Only this cycle's own layers lend their curves, so another cycle on this face may crowd the same fragment differently. A molecule that may lie on top of the layer takes almost no room, so one that evaporates slowly can pile up past a layer. A metal complex's saddle is raised as its reactants are, and any other by the mean of its two sides. There are no hydrogen bonds between unlike species, so NH3 and H2O are hindered too much. In 5678 of our rev-vdW-DF2 calculations of a fragment or a saddle in a layer of another, made after this rule was chosen, the mean rise was 0.52 eV, and 0.80 eV by this rule, whose mean error was 0.50 eV (77% of the rises' mean size). 40% of those layers were of O, CO, Cl or F, and 75% on pure metals. A full layer can jam, since a step's products need their whole size in it, which can give a false lack of growth. Growth can be very sensitive to those sizes: making one residue 7% smaller cut one cycle's a hundredfold, and giving fragments that differ only in H their own sizes, in place of one, moved some onsets by over 200 K, in several functionals alike. The model also assumes that H crowds only H, that bare metal atoms crowd only each other, that a co-reactant's own O, N, halogen, Si, B, Al or Zn species crowd only each other (but for O beside a halide or oxide precursor), and that all the rest crowd each other. In DFT's layers those groups do crowd each other. The assumption stands in for a real layer's defects and for reactions on top of it, so the groups' amounts can add up to more than a real face holds. One further run has a single group. Where a layer was calculated in two cells, and its lone fragment binds more strongly in the wider one than in the narrower, that gain is left out, as is any smaller repulsion."}, "checks_against_measurements": ["This model missed our pass mark against published processes (70% of each outcome right, and temperatures within 50 K, better than guessing their median and 75% in order). So did an earlier version, whose cases guided its changes. It ran at its own doses, on flat faces, and is fitted to no case, but wasn't built blind to any. Growth counted, self-limited or not, at any temperature that the paper tried, unless one foreign solid stayed favoured. The figures are rev-vdW-DF2's. Its new cases are too few for a pass. Of 6 processes that grew the metal, it grew it in 3, but all of those are just old cases with one more dose. In 6 that grew an oxide or a nitride, it grew no metal, but nothing else either. For 7 precursors, its temperatures of decomposition were a mean 219 K from the published ones (42% of the absolute temperature; +162 K with its sign), or 120 K (23%; +40 K) if their carbon can become graphite, against 85 K for guessing their median. Many of the published ones are only upper bounds, and one is disputed. On the old cases, which are no test of the changes, it grew the metal in 19 of the 24 that did (RPBE in 4, and rev-vdW-DF2 in 2 if every adsorbate crowds every other), and wrongly in 3 of the 11 that didn't. It was off by 78 K (16%; +58 K) in 18 lowest reported temperatures of growth, against 47 K for guessing, and by 267 K (50%; +255 K) in 8 of decomposition, or 126 K (24%; +37 K) with graphite, against 86 K. Temperatures outside 50 to 650 °C count as those ends, and without graphite 9 of the 15 precursors didn't decompose below 650 °C. Most of the processes that grew the metal burn the ligands of Ru, Rh or Ir, and none confirms the model's growth from a chloride, or of a silicide or an aluminide.", "The model also missed our pass mark on published processes for Co, Cu, Ni, Pt, W and four nitrides, with no silicide or aluminide among them. They were listed beforehand, but the model was then changed after runs on closely related cycles, and a few weren't calculated. In rev-vdW-DF2 it grew the metal in 13 of 15 that did (7 if every adsorbate crowds every other, and 4 in RPBE), though two of those were only a Cu precursor's own decomposition. The count stayed at 13 until more of nitrogen's steps were added, which made it 14, but that came after these results had been seen, so the gain is no test. It grew the metal in just 2 of 12 more that had been set aside as poorer tests. It grew a conducting nitride in 2 of 10 that did, and only from 450 °C. Of 28 that gave an oxide, another nitride or nothing, it wrongly grew the conductor in 11 (4 with that crowding), and nothing in 14. With O₂ or O₃ as the only co-reactant, all 12 processes of Co, Cu, Ni and W really gave oxides, but it gave the metal in 7. It was off by a mean 122 K (23% of the absolute temperature; +89 K with its sign) in 11 lowest reported temperatures of growth, most of all on the nitrides, against 79 K for guessing their median. In 11 temperatures of decomposition, many only bounds and none on Cu or Ni, it was off by 264 K (51%; +264 K), or 135 K (26%; +84 K) with graphite, against 66 K. Those figures count as 650 °C the 2 that didn't grow below that, and the 7 that didn't decompose (1 with graphite).", "Against the tabulated enthalpies of 26 whole reactions of 12 precursors (halides, carbonyls and RuO₄), for each molecule of precursor, the mean absolute error was 1.57 eV (47% of the mean size) in rev-vdW-DF2, 1.59 (47%) in r²SCAN+rVV10, 1.94 (57%) in optB88-vdW and 1.76 (52%) in RPBE. Every one was too far uphill in every method, so the methods' spread doesn't show this error. VASP repeated three of them in all but RPBE, and was a further 0.05 to 0.36 eV uphill (2% to 13% of the error). In rev-vdW-DF2, 93 differences between them of over 0.3 eV (5.1 on average) were 15% off, and 95% had the right sign. So rev-vdW-DF2 missed our pass mark (0.5 eV and 15%). For 3 that burn two precursors' ligands, the mean absolute error was 5.53 eV (8.9% of the mean size) in rev-vdW-DF2, 4.46 (7.1%) in r²SCAN+rVV10, 5.67 (9.1%) in optB88-vdW and 4.88 (7.8%) in RPBE. So rev-vdW-DF2 missed our pass mark (the same).", "Against 15 barriers of small molecules on Ru, Rh, Ir and NiAl, derived from measurements (three are those of functionals that match molecular beams, one of them RPBE), the mean absolute error was 0.41 eV (46% of the mean size) in rev-vdW-DF2, 0.50 (55%) in r²SCAN+rVV10, 0.35 (39%) in optB88-vdW and 0.16 (18%) in RPBE. On average rev-vdW-DF2 put the 7 from the gas 0.56 eV (77%) too low, the 5 splittings on the surface 0.29 eV (31%) too low and the 3 recombinations 0.28 eV (22%) too high. In rev-vdW-DF2, 29 differences between them of over 0.2 eV (0.87 on average) were 58% off, and 86% had the right sign. So rev-vdW-DF2 missed our pass mark (0.2 eV and 25%, with differences under 50% off and 85% right in sign). RPBE met it. Trends between faces are barely tested. No measured case had a halogen, a precursor or a large ligand, or was on Mo or a silicide.", "Against 9 binding energies of H, O and small molecules on Ru, Rh and Ir, derived from measurements, the mean absolute error was 0.33 eV (29% of the mean size) in rev-vdW-DF2, 0.49 (43%) in r²SCAN+rVV10, 0.33 (29%) in optB88-vdW and 0.29 (25%) in RPBE. In rev-vdW-DF2, all of them were too strong. RPBE's error is mostly that of NH₃ and two alkanes, which it binds too weakly or not at all. In rev-vdW-DF2, 7 differences between them of over 0.2 eV (0.61 on average) were 25% off, and 100% had the right sign. So rev-vdW-DF2 missed our pass mark (0.2 eV and 25%, with differences under 50% off and 85% right in sign). Trends between faces are barely tested. No measured case had a halogen, a precursor or a large ligand, or was on Mo or a compound."], "this_network": {"fragments": 79, "steps": {"with a saddle": 95, "with no saddle on their lowest proposed path": 4, "with an estimated top": 2}, "layers": 10}, "how_steps_are_given": "Each functional's list is the reaction energy and the barrier (electronic, in eV), and log10 of the rate constant per second at 200, 300 and 400 °C. All are for the bare face, and count from reactants that lie apart, so crowding changes them. A rate is the constant times each reactant's coverage, and a landing's is for one site at its dose's pressure. The bonds and the prefactor are rev-vdW-DF2's, and the prefactor goes with the electronic barrier at 300 °C. The lists of fastest steps rank only scissions, chosen transfers and desorption, and not additions or most other reverse steps, which may be faster.", "cycle": {"simulation": "rev-vdW-DF2's at 450 °C", "outcome": "self-limited growth, off the film's composition, with solid Al4C3 favoured", "its last cycle's balance for each Ru atom, to two figures, without traces but with side reactions, which an endless supply of gas can make huge": "Ru(EtCp)2(g) + 48 Al(CH3)3(g) + 22 H2(g) → 0.11 Ru4Al13(s) + 0.54 RuAl6(s) + 43 Al(s) + 0.071 CH3CHCH2(g) + 34 C2H4(g) + 0.082 CH3(g) + 89 CH4(g)", "route": "One closed route along that cycle's net flows, for one unit of RuAl6. Others run beside it, so its net reaction needn't be the balance.", "net": {"reaction": "Ru(EtCp)2(g) + 6 Al(CH3)3(g) + 28 H2(g) → RuAl6(s) + 32 CH4(g)", "electronic energy, and free energy at 200, 300 and 400 °C with each gas at 1 bar, in eV": {"rev-vdW-DF2": [-28.4, -21.61, -21.08, -20.43], "r²SCAN+rVV10": [-31.3, -24.51, -23.99, -23.33], "optB88-vdW": [-27.38, -20.6, -20.07, -19.42], "RPBE": [-30.84, -24.06, -23.53, -22.88]}, "agreement": "The functionals agree on the sign at 300 °C, where they differ by up to 3.92 eV, or 18% of its mean size.", "by_other_methods": {"about": "Enthalpy at 298 K, partly from measurement. The gases and the solid's free atoms are in each method, in Gaussians, with rev-vdW-DF2's vibrations. The atoms condense by their elements' measured enthalpies of sublimation (CRC Handbook, 2000), and a compound forms from its elements in rev-vdW-DF2. It has no spin–orbit coupling, whose lowering of a heavy atom would put deposition further downhill. No rate or simulation uses it. Against the tabulated enthalpies of 12 reductions of gaseous halides and oxides by H₂, the mean absolute error was 0.46 eV (20% of the mean size) in ωB97M-V, 0.55 (23%) in ωB97M(2) and 0.35 (15%) in CCSD(T). So ωB97M-V missed our pass mark (0.5 eV and 15%). On the 26 reactions by which the slabs' methods were checked, the mean absolute error was 0.72 eV (21% of the mean size) in ωB97M-V, 0.85 (25%) in ωB97M(2) and 0.32 (9.4%) in CCSD(T). On the 3 that burn ligands, the mean absolute error was 1.68 eV (2.7% of the mean size) in ωB97M-V, 1.68 (2.7%) in ωB97M(2) and 0.32 (2.1%) in CCSD(T) (on the 1 that gave a value). No scored case had Rh or Ir.", "enthalpy_at_25_°C_eV": {"CCSD(T)": -24.77, "ωB97M-V": -24.91, "ωB97M(2)": -24.66}}}, "doses": [{"dose": "Ru(EtCp)2", "sum": "12 Al(s) + Ru(EtCp)2(g) + 6 Al* → RuAl6(s) + 12 AlH* + 3 H2(g) + 14 C*", "steps": [{"step": "Ru(EtCp)2(g) → Ru(EtCp)2*", "rev-vdW-DF2": [-1.3, 0.0, 3.7, 3.6, 3.6], "r²SCAN+rVV10": [-1.5, 0.0, 3.7, 3.6, 3.6], "optB88-vdW": [-1.35, 0.0, 3.7, 3.6, 3.6], "RPBE": [0.49, 0.49, -6.4, -5.5, -4.8]}, {"step": "Ru(EtCp)2* → Ru(cyclo[C(CH2CH2)CHCHCHCH])(EtCp)* + H*", "rev-vdW-DF2": [-1.45, 0.7, 6.2, 7.3, 8.0], "r²SCAN+rVV10": [-1.72, 0.69, 6.3, 7.4, 8.1], "optB88-vdW": [-1.18, 0.8, 5.1, 6.4, 7.2], "RPBE": [-0.35, 1.01, 2.9, 4.6, 5.7], "bonds_at_the_saddle": "C–H 1.61 Å", "log10_prefactor": 13.4}, {"step": "Ru(cyclo[C(CH2CH2)CHCHCHCH])(EtCp)* → Ru(EtCp)* + cyclo[C(CH2CH2)CHCHCHCH]*", "rev-vdW-DF2": [-0.63, 0.61, 6.7, 7.9, 8.7], "r²SCAN+rVV10": [-0.7, 0.68, 5.9, 7.3, 8.2], "optB88-vdW": [-0.63, 0.56, 7.2, 8.3, 9.1], "RPBE": [-0.8, 0.59, 6.9, 8.1, 8.9], "bonds_at_the_saddle": "Ru–C 2.72 Å", "log10_prefactor": 13.3}, {"step": "Ru(EtCp)* → Ru(cyclo[C(CH2CH2)CHCHCHCH])* + H*", "rev-vdW-DF2": [0.04, 0.64, 6.7, 7.7, 8.4], "r²SCAN+rVV10": [-0.17, 0.63, 6.9, 7.8, 8.5], "optB88-vdW": [0.26, 0.75, 5.6, 6.8, 7.6], "RPBE": [0.46, 0.84, 4.6, 5.9, 6.9], "bonds_at_the_saddle": "C–H 1.59 Å", "log10_prefactor": 13.3}, {"step": "Ru(cyclo[C(CH2CH2)CHCHCHCH])* → Ru* + cyclo[C(CH2CH2)CHCHCHCH]*", "note": "Its top is the highest of several saddles.", "rev-vdW-DF2": [0.65, 1.47, -2.3, 0.4, 2.4], "r²SCAN+rVV10": [0.75, 1.71, -4.8, -1.6, 0.6], "optB88-vdW": [0.7, 1.33, -0.8, 1.7, 3.5], "RPBE": [0.97, 1.65, -4.3, -1.2, 1.0], "bonds_at_the_saddle": "Ru–C 2.96 Å", "log10_prefactor": 13.4}, {"step": "cyclo[C(CH2CH2)CHCHCHCH]* → cyclo[C(CHCH2)CHCHCHCH]* + H*", "times": "2", "rev-vdW-DF2": [-0.67, 0.23, 11.5, 11.8, 11.9], "r²SCAN+rVV10": [-0.78, 0.17, 12.2, 12.3, 12.4], "optB88-vdW": [-0.59, 0.32, 10.5, 10.9, 11.2], "RPBE": [-0.57, 0.31, 10.7, 11.0, 11.3], "bonds_at_the_saddle": "C–H 1.42 Å", "log10_prefactor": 13.8}, {"step": "cyclo[C(CHCH2)CHCHCHCH]* → cyclo[C(CHCH)CHCHCHCH]* + H*", "times": "2", "rev-vdW-DF2": [-0.21, 0.23, 11.6, 11.9, 12.1], "r²SCAN+rVV10": [-0.25, 0.25, 11.4, 11.7, 12.0], "optB88-vdW": [-0.18, 0.28, 11.2, 11.5, 11.8], "RPBE": [-0.18, 0.26, 11.3, 11.6, 11.9], "bonds_at_the_saddle": "C–H 1.57 Å", "log10_prefactor": 13.9}, {"step": "cyclo[C(CHCH)CHCHCHCH]* → cyclo[C(CHC)CHCHCHCH]* + H*", "times": "2", "rev-vdW-DF2": [-0.06, 0.59, 8.2, 9.0, 9.7], "r²SCAN+rVV10": [-0.18, 0.51, 9.0, 9.7, 10.3], "optB88-vdW": [-0.02, 0.68, 7.1, 8.2, 9.0], "RPBE": [-0.02, 0.64, 7.6, 8.6, 9.3], "bonds_at_the_saddle": "C–H 1.44 Å", "log10_prefactor": 14.2}, {"step": "cyclo[C(CHC)CHCHCHCH]* → cyclo[C(CC)CHCHCHCH]* + H*", "times": "2", "rev-vdW-DF2": [0.04, 0.75, 6.2, 7.4, 8.3], "r²SCAN+rVV10": [-0.11, 0.71, 6.6, 7.7, 8.5], "optB88-vdW": [0.11, 0.8, 5.7, 7.0, 7.9], "RPBE": [0.13, 0.82, 5.4, 6.8, 7.7], "bonds_at_the_saddle": "C–H 1.67 Å", "log10_prefactor": 14.0}, {"step": "cyclo[C(CC)CHCHCHCH]* → cyclo[C(CC)CCHCHCH]* + H*", "times": "2", "rev-vdW-DF2": [0.0, 0.57, 8.2, 9.1, 9.7], "r²SCAN+rVV10": [-0.19, 0.46, 9.4, 10.0, 10.5], "optB88-vdW": [0.06, 0.63, 7.6, 8.6, 9.3], "RPBE": [-0.01, 0.54, 8.5, 9.3, 9.9], "bonds_at_the_saddle": "C–H 1.59 Å", "log10_prefactor": 14.1}, {"step": "cyclo[C(CC)CCHCHCH]* → CCHCHCHCCC*", "times": "2", "rev-vdW-DF2": [0.16, 1.02, 4.0, 5.8, 7.1], "r²SCAN+rVV10": [0.25, 1.14, 2.7, 4.7, 6.2], "optB88-vdW": [-0.01, 0.93, 5.0, 6.6, 7.7], "RPBE": [-0.07, 1.08, 3.4, 5.3, 6.6], "bonds_at_the_saddle": "C–C 2.06 Å", "log10_prefactor": 14.8}, {"step": "CCHCHCHCCC* → CCHCHCHC* + C2*", "times": "2", "rev-vdW-DF2": [-0.27, 0.66, 6.4, 7.5, 8.4], "r²SCAN+rVV10": [-0.36, 0.67, 6.3, 7.5, 8.3], "optB88-vdW": [-0.27, 0.71, 5.9, 7.1, 8.0], "RPBE": [-0.12, 0.73, 5.7, 6.9, 7.9], "bonds_at_the_saddle": "C–C 1.90 Å", "log10_prefactor": 13.4}, {"step": "CCHCHCHC* → CCHCHCC* + H*", "times": "2", "rev-vdW-DF2": [0.33, 1.29, 1.2, 3.3, 4.8], "r²SCAN+rVV10": [0.19, 1.18, 2.3, 4.2, 5.6], "optB88-vdW": [0.42, 1.42, -0.3, 2.1, 3.8], "RPBE": [0.56, 1.5, -1.1, 1.4, 3.2], "bonds_at_the_saddle": "C–H 1.53 Å", "log10_prefactor": 14.6}, {"step": "CCHCHCC* → CCHCHC* + C*", "times": "2", "rev-vdW-DF2": [-0.14, 1.22, 0.3, 2.6, 4.1], "r²SCAN+rVV10": [-0.25, 1.09, 1.7, 3.7, 5.1], "optB88-vdW": [-0.09, 1.31, -0.6, 1.8, 3.5], "RPBE": [-0.17, 1.28, -0.3, 2.0, 3.7], "bonds_at_the_saddle": "C–C 2.06 Å", "log10_prefactor": 13.3}, {"step": "CCHCHC* → 2 CHC*", "times": "2", "rev-vdW-DF2": [0.33, 1.13, 2.0, 4.0, 5.4], "r²SCAN+rVV10": [0.19, 1.11, 2.2, 4.2, 5.6], "optB88-vdW": [0.37, 1.22, 1.1, 3.2, 4.8], "RPBE": [0.55, 1.21, 1.1, 3.3, 4.8], "bonds_at_the_saddle": "C–C 2.16 Å", "log10_prefactor": 13.9}, {"step": "CHC* → C2* + H*", "times": "4", "rev-vdW-DF2": [0.3, 1.2, 2.0, 4.0, 5.5], "r²SCAN+rVV10": [0.21, 1.2, 2.0, 4.0, 5.5], "optB88-vdW": [0.31, 1.24, 1.6, 3.7, 5.2], "RPBE": [0.38, 1.21, 2.0, 4.0, 5.5], "bonds_at_the_saddle": "C–H 1.50 Å", "log10_prefactor": 14.6}, {"step": "C2* → 2 C*", "times": "6", "rev-vdW-DF2": [-0.73, 1.11, 1.5, 3.5, 4.9], "r²SCAN+rVV10": [-0.88, 1.13, 1.3, 3.4, 4.8], "optB88-vdW": [-0.63, 1.2, 0.5, 2.7, 4.2], "RPBE": [-0.8, 1.32, -0.7, 1.7, 3.4], "bonds_at_the_saddle": "C–C 1.94 Å", "log10_prefactor": 13.3}, {"step": "Al(s) → Al*", "times": "12", "reaction_energy_eV": {"rev-vdW-DF2": -0.88, "r²SCAN+rVV10": -0.86, "optB88-vdW": -0.93, "RPBE": -0.63}}, {"step": "Al* + H* → AlH*", "times": "12", "rev-vdW-DF2": [0.24, 0.26, 10.7, 11.3, 11.7], "r²SCAN+rVV10": [0.27, 0.3, 10.4, 11.0, 11.5], "optB88-vdW": [0.23, 0.26, 10.9, 11.4, 11.8], "RPBE": [0.21, 0.24, 11.0, 11.5, 11.9], "bonds_at_the_saddle": "Al–H 2.25 Å", "log10_prefactor": 13.6}, {"step": "2 H* → H2*, with no saddle by assumption", "times": "3", "note": "Many starts of H2* fell apart as they relaxed on the learned potential PET-MAD, so the simulation lets it split and rejoin with no saddle, beside any path that has one. DFT didn't test that.", "reaction_energy_eV": {"rev-vdW-DF2": 0.52, "r²SCAN+rVV10": 0.66, "optB88-vdW": 0.5, "RPBE": 0.49}}, {"step": "H2* → H2(g)", "times": "3", "rev-vdW-DF2": [0.78, 0.78, 6.4, 7.8, 8.7], "r²SCAN+rVV10": [0.94, 0.94, 4.7, 6.4, 7.5], "optB88-vdW": [0.69, 0.69, 7.4, 8.6, 9.4], "RPBE": [0.56, 0.56, 8.7, 9.7, 10.4], "log10_prefactor": 14.7}, {"step": "Ru* → Ru(s)", "reaction_energy_eV": {"rev-vdW-DF2": -1.53, "r²SCAN+rVV10": -1.58, "optB88-vdW": -1.46, "RPBE": -1.42}}, {"step": "1/6 Ru(s) + Al* → 1/6 RuAl6(s)", "times": "6", "reaction_energy_eV": {"rev-vdW-DF2": 0.51, "r²SCAN+rVV10": 0.47, "optB88-vdW": 0.54, "RPBE": 0.26}}]}, {"dose": "Al(CH3)3", "sum": "6 Al(CH3)3(g) + 12 AlH* + 14 C* → 18 Al(CH3)* + 7/2 CCCC* + 6 H2(g)", "steps": [{"step": "Al(CH3)3(g) → Al(CH3)3*", "times": "6", "rev-vdW-DF2": [-1.85, 0.0, 5.0, 4.9, 4.9], "r²SCAN+rVV10": [-2.16, 0.0, 5.0, 4.9, 4.9], "optB88-vdW": [-1.77, 0.0, 5.0, 4.9, 4.9], "RPBE": [-0.73, 0.0, 5.0, 4.9, 4.8]}, {"step": "Al(CH3)3* → Al(CH3)2* + CH3*", "times": "6", "note": "In DFT further bonds parted beyond its top.", "rev-vdW-DF2": [-0.37, 0.09, 11.5, 11.6, 11.7], "r²SCAN+rVV10": [-0.41, 0.11, 11.2, 11.4, 11.5], "optB88-vdW": [-0.26, 0.11, 11.2, 11.4, 11.5], "RPBE": [-0.27, 0.11, 11.2, 11.4, 11.5], "bonds_at_the_saddle": "Al–C 2.38 Å", "log10_prefactor": 12.4}, {"step": "Al(CH3)2* → Al(CH3)* + CH3*", "times": "6", "note": "Its lowest proposed path had no saddle. Any further barrier is the height of a pose on that path over the lowest one.", "rev-vdW-DF2": [-0.22, 0.0, 12.2, 12.2, 12.2], "r²SCAN+rVV10": [-0.26, 0.0, 12.2, 12.2, 12.2], "optB88-vdW": [-0.15, 0.0, 12.2, 12.2, 12.2], "RPBE": [-0.13, 0.0, 12.2, 12.2, 12.2], "log10_prefactor": 12.2}, {"step": "AlH* + CH3* → AlH(CH3)*", "times": "12", "rev-vdW-DF2": [-0.65, 0.83, 4.0, 5.6, 6.6], "r²SCAN+rVV10": [-0.67, 0.89, 3.4, 5.1, 6.2], "optB88-vdW": [-0.77, 0.77, 4.7, 6.1, 7.1], "RPBE": [-1.08, 0.79, 4.5, 6.0, 7.0], "bonds_at_the_saddle": "Al–C 2.28 Å", "log10_prefactor": 12.9}, {"step": "AlH(CH3)* → Al(CH3)* + H*", "times": "12", "rev-vdW-DF2": [0.09, 0.09, 12.1, 12.3, 12.5], "r²SCAN+rVV10": [0.07, 0.07, 12.3, 12.5, 12.6], "optB88-vdW": [0.11, 0.11, 11.9, 12.2, 12.4], "RPBE": [0.11, 0.11, 11.9, 12.1, 12.3], "bonds_at_the_saddle": "Al–H 2.50 Å", "log10_prefactor": 13.1}, {"step": "2 C* → C2*", "times": "7/2", "rev-vdW-DF2": [0.73, 1.85, -7.6, -4.2, -1.8], "r²SCAN+rVV10": [0.88, 2.01, -9.4, -5.6, -3.0], "optB88-vdW": [0.63, 1.83, -7.5, -4.1, -1.7], "RPBE": [0.8, 2.12, -10.5, -6.5, -3.8], "bonds_at_the_saddle": "C–C 1.94 Å", "log10_prefactor": 12.0}, {"step": "C2* + C* → CCC*", "times": "7/2", "rev-vdW-DF2": [0.3, 1.3, -0.9, 1.5, 3.2], "r²SCAN+rVV10": [0.37, 1.39, -1.9, 0.7, 2.5], "optB88-vdW": [0.32, 1.32, -1.2, 1.3, 3.0], "RPBE": [0.2, 1.22, -0.1, 2.1, 3.7], "bonds_at_the_saddle": "C–C 1.98 Å", "log10_prefactor": 12.9}, {"step": "CCC* + C* → CCCC*", "times": "7/2", "rev-vdW-DF2": [0.07, 1.35, -1.5, 1.0, 2.8], "r²SCAN+rVV10": [0.18, 1.47, -2.8, 0.0, 1.9], "optB88-vdW": [0.06, 1.36, -1.6, 0.9, 2.7], "RPBE": [0.12, 1.35, -1.5, 1.0, 2.8], "bonds_at_the_saddle": "C–C 1.96 Å", "log10_prefactor": 12.9}, {"step": "2 H* → H2*, with no saddle by assumption", "times": "6", "values": "as above"}, {"step": "H2* → H2(g)", "times": "6", "values": "as above"}]}, {"dose": "H2", "sum": "18 Al(CH3)* + 7/2 CCCC* + 37 H2(g) → 12 Al(s) + 6 Al* + 32 CH4(g)", "steps": [{"step": "CCCC* → CCC* + C*", "times": "7/2", "rev-vdW-DF2": [-0.07, 1.28, 0.2, 2.5, 4.1], "r²SCAN+rVV10": [-0.18, 1.29, 0.1, 2.4, 4.1], "optB88-vdW": [-0.06, 1.31, -0.1, 2.2, 3.9], "RPBE": [-0.12, 1.23, 0.7, 2.9, 4.5], "bonds_at_the_saddle": "C–C 1.96 Å", "log10_prefactor": 13.7}, {"step": "CCC* → C2* + C*", "times": "7/2", "rev-vdW-DF2": [-0.3, 1.0, 2.8, 4.6, 5.9], "r²SCAN+rVV10": [-0.37, 1.02, 2.6, 4.4, 5.7], "optB88-vdW": [-0.32, 1.0, 2.7, 4.6, 5.9], "RPBE": [-0.2, 1.02, 2.6, 4.4, 5.7], "bonds_at_the_saddle": "C–C 1.98 Å", "log10_prefactor": 13.4}, {"step": "H2(g) → H2*", "times": "37", "rev-vdW-DF2": [-0.78, 0.0, 5.8, 5.7, 5.7], "r²SCAN+rVV10": [-0.94, 0.0, 5.8, 5.7, 5.7], "optB88-vdW": [-0.69, 0.0, 5.8, 5.7, 5.7], "RPBE": [-0.56, 0.0, 5.8, 5.7, 5.7]}, {"step": "H2* → 2 H*", "times": "37", "rev-vdW-DF2": [-0.52, 0.02, 13.0, 13.1, 13.1], "r²SCAN+rVV10": [-0.66, 0.01, 13.0, 13.1, 13.1], "optB88-vdW": [-0.5, 0.03, 13.0, 13.1, 13.1], "RPBE": [-0.49, 0.02, 13.0, 13.1, 13.1], "bonds_at_the_saddle": "H–H 1.18 Å", "log10_prefactor": 13.2}, {"step": "Al(CH3)* + H* → Al* + CH4*", "times": "18", "rev-vdW-DF2": [0.52, 1.7, -5.3, -2.1, 0.1], "r²SCAN+rVV10": [0.7, 1.89, -7.4, -3.8, -1.4], "optB88-vdW": [0.47, 1.75, -5.9, -2.6, -0.3], "RPBE": [0.62, 1.94, -7.9, -4.3, -1.8], "bonds_at_the_saddle": "Al–C 2.71 Å, C–H 1.50 Å", "log10_prefactor": 12.8}, {"step": "C2* + H* → CHC*", "times": "7/2", "rev-vdW-DF2": [-0.3, 0.9, 4.0, 5.7, 6.9], "r²SCAN+rVV10": [-0.21, 0.99, 3.1, 4.9, 6.2], "optB88-vdW": [-0.31, 0.93, 3.7, 5.5, 6.7], "RPBE": [-0.38, 0.82, 4.9, 6.4, 7.5], "bonds_at_the_saddle": "C–H 1.50 Å", "log10_prefactor": 13.6}, {"step": "CHC* → CH* + C*", "times": "7/2", "rev-vdW-DF2": [-0.41, 1.18, 1.0, 3.1, 4.6], "r²SCAN+rVV10": [-0.56, 1.16, 1.1, 3.2, 4.7], "optB88-vdW": [-0.34, 1.2, 0.7, 2.8, 4.4], "RPBE": [-0.44, 1.17, 1.0, 3.1, 4.6], "bonds_at_the_saddle": "C–C 2.04 Å", "log10_prefactor": 13.4}, {"step": "C* + H* → CH*", "times": "21/2", "rev-vdW-DF2": [0.02, 0.97, 2.9, 4.8, 6.0], "r²SCAN+rVV10": [0.11, 1.08, 1.9, 3.9, 5.3], "optB88-vdW": [-0.02, 0.98, 2.9, 4.7, 6.0], "RPBE": [-0.03, 0.98, 2.9, 4.7, 6.0], "bonds_at_the_saddle": "C–H 1.61 Å", "log10_prefactor": 13.3}, {"step": "CH* + H* → CH2*", "times": "14", "rev-vdW-DF2": [0.67, 0.87, 3.7, 5.4, 6.5], "r²SCAN+rVV10": [0.82, 0.99, 2.4, 4.3, 5.6], "optB88-vdW": [0.6, 0.87, 3.8, 5.4, 6.6], "RPBE": [0.61, 0.85, 3.9, 5.6, 6.7], "bonds_at_the_saddle": "C–H 1.40 Å", "log10_prefactor": 13.1}, {"step": "CH2* + H* → CH3*", "times": "14", "rev-vdW-DF2": [0.27, 0.57, 6.8, 8.0, 8.7], "r²SCAN+rVV10": [0.37, 0.68, 5.6, 7.0, 7.9], "optB88-vdW": [0.24, 0.57, 6.8, 8.0, 8.7], "RPBE": [0.24, 0.55, 7.0, 8.1, 8.9], "bonds_at_the_saddle": "C–H 1.59 Å", "log10_prefactor": 13.0}, {"step": "CH3* + H* → CH4*", "times": "14", "rev-vdW-DF2": [0.2, 0.79, 5.4, 7.0, 8.2], "r²SCAN+rVV10": [0.37, 0.97, 3.5, 5.5, 6.8], "optB88-vdW": [0.04, 0.73, 6.1, 7.6, 8.7], "RPBE": [-0.13, 0.62, 7.3, 8.6, 9.5], "bonds_at_the_saddle": "C–H 1.55 Å", "log10_prefactor": 14.0}, {"step": "CH4* → CH4(g)", "times": "32", "rev-vdW-DF2": [0.2, 0.2, 11.3, 11.5, 11.6], "r²SCAN+rVV10": [0.25, 0.25, 10.7, 11.0, 11.2], "optB88-vdW": [0.22, 0.22, 11.0, 11.3, 11.4], "RPBE": [-0.13, 0.0, 13.0, 13.1, 13.1], "log10_prefactor": 13.2}, {"step": "Al* → Al(s)", "times": "12", "reaction_energy_eV": {"rev-vdW-DF2": 0.88, "r²SCAN+rVV10": 0.86, "optB88-vdW": 0.93, "RPBE": 0.63}}]}]}, "competing_reactions": {"fastest_steps_of_each_reactant_and_ligand": {"Ru(EtCp)2*": [{"step": "Ru(EtCp)2* → Ru(cyclo[C(CH2CH2)CHCHCHCH])(EtCp)* + H*", "values": "as above"}, {"step": "Ru(EtCp)2* → Ru(EtCp)2(g)", "rev-vdW-DF2": [1.3, 1.3, 4.1, 6.5, 8.2], "r²SCAN+rVV10": [1.5, 1.5, 1.9, 4.7, 6.6], "optB88-vdW": [1.35, 1.35, 3.5, 6.0, 7.8], "RPBE": [-0.49, 0.0, 13.0, 13.1, 13.1], "log10_prefactor": 17.9}, {"step": "Ru(EtCp)2* → Ru(EtCp)* + (EtCp)*", "rev-vdW-DF2": [-1.84, -6.2, -2.8, -0.4], "r²SCAN+rVV10": [-2.02, 1.97, -6.8, -3.3, -0.8], "optB88-vdW": [-1.7, 1.93, -6.4, -3.0, -0.5], "RPBE": [-1.18, 2.21, -9.4, -5.5, -2.7], "bonds_at_the_saddle": "Ru–C 2.25 Å", "log10_prefactor": 14.0}], "Al(CH3)3*": [{"step": "Al(CH3)3* → Al(CH3)2* + CH3*", "values": "as above"}, {"step": "Al(CH3)3* → Al(CH3)3(g)", "rev-vdW-DF2": [1.85, 1.85, -0.7, 2.6, 4.9], "r²SCAN+rVV10": [2.16, 2.16, -4.0, -0.2, 2.5], "optB88-vdW": [1.77, 1.77, 0.2, 3.3, 5.5], "RPBE": [0.73, 0.73, 11.3, 12.5, 13.1], "log10_prefactor": 18.9}], "H2*": [{"step": "H2* → 2 H*", "values": "as above"}, {"step": "H2* → H2(g)", "values": "as above"}], "(EtCp)*": [{"step": "(EtCp)* → cyclo[C(CH2CH2)CHCHCHCH]* + H*", "rev-vdW-DF2": [-0.24, 0.5, 8.4, 9.1, 9.6], "r²SCAN+rVV10": [-0.39, 0.47, 8.7, 9.4, 9.8], "optB88-vdW": [-0.11, 0.6, 7.3, 8.2, 8.9], "RPBE": [0.03, 0.68, 6.4, 7.5, 8.3], "bonds_at_the_saddle": "C–H 1.55 Å", "log10_prefactor": 13.5}], "CH3*": [{"step": "CH3* → CH2* + H*", "rev-vdW-DF2": [-0.27, 0.3, 10.8, 11.2, 11.5], "r²SCAN+rVV10": [-0.37, 0.31, 10.6, 11.1, 11.4], "optB88-vdW": [-0.24, 0.33, 10.4, 10.9, 11.2], "RPBE": [-0.24, 0.32, 10.6, 11.1, 11.4], "bonds_at_the_saddle": "C–H 1.59 Å", "log10_prefactor": 13.8}, {"step": "CH3* → CH3(g)", "rev-vdW-DF2": [2.2, 2.2, -6.2, -2.2, 0.5], "r²SCAN+rVV10": [2.17, 2.17, -5.8, -1.9, 0.8], "optB88-vdW": [2.08, 2.08, -4.8, -1.1, 1.5], "RPBE": [1.58, 1.58, 0.4, 3.2, 5.2], "log10_prefactor": 17.1}]}, "the_precursor_alone": {"about": "One dose and purge of the precursor on the clean face at 400 °C, in rev-vdW-DF2's simulation.", "gases_given_off_less_taken_up_per_nm2": {"H2(g)": 4.7, "Ru(EtCp)2(g)": -0.52}, "left_on_each_nm2": {"C*": 3.0, "CCCC*": 1.0, "Al*": 0.17, "CCC*": 0.053}, "one_of_its_routes": "Ru(EtCp)2(g) → Ru(s) + 7/2 CCCC* + 9 H2(g)", "steps": [{"step": "Ru(EtCp)2(g) → Ru(EtCp)2*", "values": "as above"}, {"step": "Ru(EtCp)2* → Ru(cyclo[C(CH2CH2)CHCHCHCH])(EtCp)* + H*", "values": "as above"}, {"step": "Ru(cyclo[C(CH2CH2)CHCHCHCH])(EtCp)* → Ru(EtCp)* + cyclo[C(CH2CH2)CHCHCHCH]*", "values": "as above"}, {"step": "Ru(EtCp)* → Ru(cyclo[C(CH2CH2)CHCHCHCH])* + H*", "values": "as above"}, {"step": "Ru(cyclo[C(CH2CH2)CHCHCHCH])* → Ru* + cyclo[C(CH2CH2)CHCHCHCH]*", "values": "as above"}, {"step": "cyclo[C(CH2CH2)CHCHCHCH]* → cyclo[C(CHCH2)CHCHCHCH]* + H*", "times": "2", "values": "as above"}, {"step": "cyclo[C(CHCH2)CHCHCHCH]* → cyclo[C(CHCH)CHCHCHCH]* + H*", "times": "2", "values": "as above"}, {"step": "cyclo[C(CHCH)CHCHCHCH]* → cyclo[C(CHC)CHCHCHCH]* + H*", "times": "2", "values": "as above"}, {"step": "cyclo[C(CHC)CHCHCHCH]* → cyclo[C(CC)CHCHCHCH]* + H*", "times": "2", "values": "as above"}, {"step": "cyclo[C(CC)CHCHCHCH]* → cyclo[C(CC)CCHCHCH]* + H*", "times": "2", "values": "as above"}, {"step": "cyclo[C(CC)CCHCHCH]* → CCHCHCHCCC*", "times": "2", "values": "as above"}, {"step": "CCHCHCHCCC* → CCHCHCHC* + C2*", "times": "2", "values": "as above"}, {"step": "CCHCHCHC* → CCHCHCC* + H*", "times": "2", "values": "as above"}, {"step": "CCHCHCC* → CCHCHC* + C*", "times": "2", "values": "as above"}, {"step": "CCHCHC* → 2 CHC*", "times": "2", "values": "as above"}, {"step": "CHC* → C2* + H*", "times": "4", "values": "as above"}, {"step": "C2* → 2 C*", "times": "5/2", "values": "as above"}, {"step": "C2* + C* → CCC*", "times": "7/2", "values": "as above"}, {"step": "CCC* + C* → CCCC*", "times": "7/2", "values": "as above"}, {"step": "2 H* → H2*, with no saddle by assumption", "times": "9", "values": "as above"}, {"step": "H2* → H2(g)", "times": "9", "values": "as above"}, {"step": "Ru* → Ru(s)", "values": "as above"}]}, "by_thermodynamics": {"about": "Each reactant's most favourable overall reaction by itself or with the film, whatever its rate, among the calculated solids and this network's gases, by rev-vdW-DF2's free energy at 300 °C.", "Ru(EtCp)2": {"reaction": "Ru(EtCp)2(g) → Ru(s) + 19/2 C(s) + 9/2 CH4(g)", "electronic energy, and free energy at 200, 300 and 400 °C with each gas at 1 bar, in eV": {"rev-vdW-DF2": [-4.77, -7.06, -7.48, -7.89], "r²SCAN+rVV10": [-4.83, -7.13, -7.55, -7.95], "optB88-vdW": [-4.96, -7.26, -7.68, -8.08], "RPBE": [-3.83, -6.12, -6.54, -6.95]}, "agreement": "The functionals agree on the sign at 300 °C, where they differ by up to 1.14 eV, or 16% of its mean size."}, "Al(CH3)3": {"reaction": "2 RuAl(s) + Al(CH3)3(g) → Ru2Al3(s) + 3/4 C(s) + 9/4 CH4(g)", "electronic energy, and free energy at 200, 300 and 400 °C with each gas at 1 bar, in eV": {"rev-vdW-DF2": [-2.11, -2.4, -2.47, -2.52], "r²SCAN+rVV10": [-2.29, -2.58, -2.64, -2.7], "optB88-vdW": [-1.95, -2.24, -2.3, -2.36], "RPBE": [-1.98, -2.27, -2.34, -2.4]}, "agreement": "The functionals agree on the sign at 300 °C, where they differ by up to 0.34 eV, or 14% of its mean size."}, "H2": "none"}, "decomposition_in_the_gas": {"method": "Single points in Gaussian bases in our DFT code, on PBE0-D3(BJ) structures, for the single steps that a search with the learned potential OrbMol-v2 found likeliest. Saddles have transition-state theory's rates, and bonds that break without one a ceiling, from rejoining at every collision. The rates are for 10 Pa of the vapour in 100 Pa of N2, and are forward ones alone, so less is lost where the products rejoin. Surfaces, chains and routes of several steps aren't counted, and can be far faster. Against 5 measured rates of silanes' and aluminium alkyls' eliminations at high pressure, the rates were off by a mean factor of 18.1 in ωB97M-V, 19.8 in PBE0-D3(BJ) and 86.0 in r²SCAN-D4. As free-energy barriers, in ωB97M-V, 8 differences between them of over 0.2 eV (0.68 on average) were 29% off, and 100% had the right sign. So ωB97M-V missed our pass mark (tenfold, with differences under 50% off and 85% right in sign). No transition metal's rate was checked, nor the slowing at low pressure. These rates aren't in the simulation.", "Ru(EtCp)2": {"fastest_at_400_°C": "Ru(EtCp)2 → Ru(cyclo[C(CH2)CHCHCHCH])(EtCp) + CH3", "log10 of a ceiling on the calculated channels' forward rate per second at 200, 300 and 400 °C": {"ωB97M-V": [-18.3, -11.7, -7.0], "PBE0-D3(BJ)": [-16.8, -10.4, -5.9], "r²SCAN-D4": [-13.3, -7.5, -3.5], "ωB97M(2)": [-18.6, -11.9, -7.2], "CCSD(T)": [-17.8, -11.2, -6.6]}}, "Al(CH3)3": {"fastest_at_400_°C": "Al(CH3)3 → Al(CH3)2 + CH3", "log10 of a ceiling on the calculated channels' forward rate per second at 200, 300 and 400 °C": {"ωB97M-V": [-21.6, -14.8, -9.9], "PBE0-D3(BJ)": [-18.9, -12.6, -8.1], "r²SCAN-D4": [-17.6, -11.4, -7.1], "ωB97M(2)": [-21.1, -14.3, -9.6], "CCSD(T)": [-20.3, -13.7, -9.0]}}, "H2": {"fastest_at_400_°C": "H2 → 2 H", "log10 of a ceiling on the calculated channels' forward rate per second at 200, 300 and 400 °C": {"ωB97M-V": [-39.8, -31.6, -25.8], "PBE0-D3(BJ)": [-38.0, -30.1, -24.5], "r²SCAN-D4": [-39.4, -31.3, -25.6], "ωB97M(2)": [-39.8, -31.6, -25.8], "CCSD(T)": [-40.2, -31.9, -26.1]}}}}, "simulated_growth": {"about": "Simulated every 25 °C. Growth is the metal's atoms a nm² in the last cycle, and counts from 0.15. It's unlimited, as in chemical vapour deposition, if it's over 30 or if a dose of the precursor by itself still deposits over a quarter as much after 200 to 1,900 s of it, on the shared steps, which lack any traps or routes that this cycle's add. That deposit may then still be changing, by tenfold or more. What one reactant deposits otherwise is named at about that share, and etching is a net loss of the metal. Such rates assume an endless supply of gas. Self-limited growth needn't be saturated, since the cycle may clear the residues that stop a reactant by itself. A window is where growth is self-limited, the metal's share of the deposit is within 9 at.% of the film's, the precursor doesn't go on depositing with its residues, and no foreign solid is named. One is named only if it's favoured at the end of every dose (in unlimited growth, of the precursor's), among the elements and the incomplete set of compounds, nearly all binary, that were calculated. The face also has to hold over one atom a nm² of each of its foreign elements, even if only in whole ligands, so a solid may be favoured within a window too. Of several, the one that gains most for each of its atoms is named, though another may be more stable. Where the cycles swing, and no solid passes that test in all of them, one that passes it in over half of them is named. All four functionals put every checked deposition from a halide, a carbonyl or RuO4 too far uphill, by about half of its enthalpy's mean size, so a lack of growth, or etching, may be false even where they agree.", "doubt": "The precursor's carbon has no sink in the model's main runs, so any that stays shuts the face, and limits the growth by assumption. A lack of deposition by the precursor alone, or a window's upper end, is therefore no sign that it's stable. In the other limit, if its carbon can also become graphite with no barrier, which may be too easy, the precursor alone first goes on depositing at 225 °C in rev-vdW-DF2. Only bare C atoms and chains become graphite, so any other fragments can jam the face, and delay that by over 100 K.", "rev-vdW-DF2": {"outcomes": {"50 to 225 °C": "no growth of RuAl", "250 to 275 °C": "no growth of RuAl, with solid C favoured", "300 to 425 °C": "the cycles deposit an excess of the co-reactant's metal, with solid Al4C3 favoured", "450 to 475 °C": "self-limited growth, off the film's composition, with solid Al4C3 favoured", "500 to 650 °C": "the cycles deposit an excess of the co-reactant's metal, with solid Al4C3 favoured"}, "°C": [100, 150, 200, 250, 300, 350, 400], "Ru in a cycle": [0, 0, 0, 0, 0, 0, 0], "Al in a cycle": [0, 0, 0, 0, 1.4, 6.7, 8.1], "Ru from the precursor alone, with no sink for its carbon": [0, 0, 0.016, 0, 0, 0, 0], "Ru from the precursor alone, if its residues can form solids, and its carbon graphite, with no barrier": [0, 0, 0.077, 1.8, 14, 100, 410], "still_changing_in_the_last_cycle": "175 °C", "C left in broken ligands by its first dose": [18, 19, 19, 19, 16, 11, 7.2], "at_275_°C_where_the_cycles_give_no_growth": {"left_on_each_nm2": {"Al(CH3)*": 7.9, "Al*": 6.1, "CCHCHCHC*": 4.6}, "most_limiting_step": "None was confirmed. Making cyclo[C(CH2CH2)CHCHCHCH]* + H* → (EtCp)* ten times faster both ways raises the growth a few cycles later from 5.1e-08 to 8.1e-08, the most of 40 tried that pile up no residue, but that gain fades. Over the last 20 of 200 more cycles the mean growth is about 0 with that haste, and about 0 without. No other step was followed so long."}}, "r²SCAN+rVV10": {"outcomes": {"50 to 225 °C": "no growth of RuAl", "250 to 275 °C": "no growth of RuAl, with solid C favoured", "300 to 500 °C": "the cycles deposit an excess of the co-reactant's metal, with solid Al4C3 favoured", "525 to 625 °C": "self-limited growth, off the film's composition, with solid Al4C3 favoured", "650 °C": "the cycles deposit an excess of the co-reactant's metal, with solid Al4C3 favoured"}, "°C": [100, 150, 200, 250, 300, 350, 400], "Ru in a cycle": [0, 0, 0, 0, 0, 0, 0], "Al in a cycle": [0, 0, 0, 0.017, 2.1, 7.0, 7.5], "Ru from the precursor alone, with no sink for its carbon": [0, 0, 0, 0.0059, 0, 0, 0], "Ru from the precursor alone, if its residues can form solids, and its carbon graphite, with no barrier": [0, 0, 0, 0.014, 0.37, 3.6, 16], "still_changing_in_the_last_cycle": "250 °C", "C left in broken ligands by its first dose": [18, 17, 18, 17, 16, 14, 12], "at_275_°C_where_the_cycles_give_no_growth": {"left_on_each_nm2": {"Al*": 7.9, "Al(CH3)*": 5.5, "CCHCHCHC*": 4.6, "AlH(CH3)*": 2.0}, "most_limiting_step": "None was confirmed. Making 2 CH2* → C2H4* ten times faster both ways raises the growth a few cycles later from 1.1e-08 to 2.1e-08, the most of 45 tried that pile up no residue, but that gain fades. Over the last 20 of 200 more cycles the mean growth is 2.8e-10 with that haste, and about 0 without. No other step was followed so long."}}, "optB88-vdW": {"outcomes": {"50 to 250 °C": "no growth of RuAl", "275 to 300 °C": "no growth of RuAl, with solid C favoured", "325 to 650 °C": "the cycles deposit an excess of the co-reactant's metal, with solid Al4C3 favoured"}, "°C": [100, 150, 200, 250, 300, 350, 400], "Ru in a cycle": [0, 0, 0, 0, 0, 0, 0], "Al in a cycle": [0, 0, 0, 0, 0, 5.0, 7.1], "Ru from the precursor alone, with no sink for its carbon": [0, 0.014, 0, 0, 0, 0, 0], "Ru from the precursor alone, if its residues can form solids, and its carbon graphite, with no barrier": [0, 0.016, 0.12, 2.5, 17, 160, 780], "C left in broken ligands by its first dose": [9.7, 13, 18, 20, 17, 11, 7.5], "at_300_°C_where_the_cycles_give_no_growth": {"left_on_each_nm2": {"Al*": 7.9, "Al(CH3)*": 7.9, "CCHCHCHC*": 4.5, "CCHCHCC*": 0.11}}}, "RPBE": {"outcomes": {"50 °C": "no growth of RuAl, with solid C favoured", "75 to 100 °C": "no growth of RuAl", "125 to 150 °C": "no growth of RuAl, with solid C favoured", "175 °C": "no growth of RuAl", "200 to 275 °C": "no growth of RuAl, with solid C favoured", "300 to 325 °C": "no growth of RuAl, with solid Al4C3 favoured", "350 °C": "the cycles deposit an excess of the co-reactant's metal, with solid Al4C3 favoured", "375 to 450 °C": "the cycles deposit an excess of the co-reactant's metal, with solid C favoured", "475 to 650 °C": "the cycles deposit an excess of the co-reactant's metal, with solid Al4C3 favoured"}, "°C": [100, 150, 200, 250, 300, 350, 400], "Ru in a cycle": [0, 0, 0, 0, 0, 0, 0], "Al in a cycle": [0, 0.14, 0, 0, 0.42, 1.1, 3.3], "Ru from the precursor alone, with no sink for its carbon": [0, 0, 0, 0, 0, 0, 0], "Ru from the precursor alone, if its residues can form solids, and its carbon graphite, with no barrier": [0, 0, 0, 0, 0, 0, 0], "still_changing_in_the_last_cycle": "125 to 175 and 300 °C", "C left in broken ligands by its first dose": [0, 0, 0, 0, 0, 0, 0], "at_325_°C_where_the_cycles_give_no_growth": {"left_on_each_nm2": {"Al*": 14, "Al(CH3)*": 6.7, "C*": 4.0, "AlH*": 0.094}}}, "rev-vdW-DF2, if every adsorbate crowds every other": {"50 to 125 °C": "no growth of RuAl", "150 to 200 °C": "no growth of RuAl, with solid C favoured", "225 to 275 °C": "no growth of RuAl", "300 to 350 °C": "no growth of RuAl, with solid C favoured", "375 to 650 °C": "no growth of RuAl"}}, "one_simulated_cycle": {"about": "Cycle 40 of rev-vdW-DF2's simulation at 450 °C, on each nm². Only the largest amounts are given.", "doses": [{"dose": "Ru(EtCp)2", "gases_given_off_less_taken_up": {"H2(g)": 1.6, "Ru(EtCp)2(g)": -0.17}, "left_after_its_purge": {"Al*": 14, "AlH*": 4.6, "C*": 3.8, "CCCC*": 0.21}, "change_in_solids": {"Al(s)": -0.6, "RuAl6(s)": 0.091}}, {"dose": "Al(CH3)3", "gases_given_off_less_taken_up": {"H2(g)": 24, "Al(CH3)3(g)": -8.1, "CH4(g)": 0.12, "CH3(g)": 0.014}, "left_after_its_purge": {"Al*": 14, "Al(CH3)*": 7.9, "CCCC*": 1.4, "CCHCHCC*": 1.4, "CCHC(CC)CC*": 0.89, "CCHCHCHC*": 0.23}, "change_in_solids": {"Al(s)": 4.8}}, {"dose": "H2", "gases_given_off_less_taken_up": {"H2(g)": -30, "CH4(g)": 15, "C2H4(g)": 5.8, "CH3CHCH2(g)": 0.012}, "left_after_its_purge": {"Al*": 14, "AlH*": 4.8, "C*": 2.3}, "change_in_solids": {"Al(s)": 3.1}}]}, "simulated_window_up_to_400_°C": {"rev-vdW-DF2": "none", "r²SCAN+rVV10": "none", "optB88-vdW": "none", "RPBE": "none", "agreement": "No functional has one.", "rev-vdW-DF2, if every adsorbate crowds every other": "none"}}